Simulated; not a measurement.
{"formula": "BaZn2(AsO4)2", "space_group": "P2_1/c", "property": "point defect", "of": {"defect": "N on O's site", "site": ["O", "4e", 0.2364, 0.08, 0.8174]}, "method": {"name": "r²SCAN supercell at one k-point, searched from several starting structures in PBEsol, corrected for its size, and set against HSE06's band edges", "program": "VASP 6.6.1, with our DFT code for the band edges and the permittivity, and pydefect 0.10.1 for the correction", "known_error": "Twenty-four acceptors' levels were 0.26 eV from measured ones on average, and mostly too deep; formation energies were 0.5 eV off for Schottky and Frenkel pairs, nearly all in halides, and a like calculation of neutral oxygen vacancies was 0.8 eV off."}, "notes": ["N₂ and O₂ are taken as no richer than at 1000 K and 1 bar, and all else is at 0 K.", "Each charge's spin was chosen at a k-point that splits degenerate levels, and in PBEsol unless another came close there, so a higher one may be the true one. Only the nearest neighbours are listed, so longer bonds may be left out. HSE06 often makes so wide a gap too narrow, by a few tenths of an eV or, in the widest, by over 2 eV, so levels may lie further from one edge or both than is given, and one just inside the true gap may be missed. The edges' error also passes into the formation energies of charged states, and of those with a shallow or localised carrier.", "The remaining notes are on the crystal's structure and ground state.", "The gap in r²SCAN is typically 20 to 30% too narrow, by our tests."], "caution": "Some of these results are doubtful; see the notes after them.", "values": {"host_band_gap_eV": 5.2, "stable_charges": [1, 0, -1], "transition_levels": [{"charges": "+1/0", "above_valence_band_eV": 1.04, "below_conduction_band_eV": 4.16}, {"charges": "0/-1", "above_valence_band_eV": 2.81, "below_conduction_band_eV": 2.38}], "formation_energy_with_fermi_level_at_valence_band_top_eV": {"+1": 2.71, "0": 3.75, "-1": 6.57}, "formation_energy_with_fermi_level_in_mid_gap_eV": 3.75, "growth_for_these_energies": {"favours_the_defect": "most", "chemical_potentials_from_elements_at_0_K_eV": {"N": -1.03, "O": -1.87}, "in_equilibrium_with": ["N₂ gas at 1000 K and 1 bar", "solid Ba₃(AsO₄)₂ from the Materials Project", "solid Zn₃As₂O₆ from the Materials Project"]}, "unpaired_electrons": {"+1": 2, "0": 1, "-1": 0}, "capture_of_a_carrier": {"charge_before": -1, "captures": "hole", "zero_phonon_line_eV": 2.81, "relaxation_energy_eV": 1.11, "mean_phonon_energy_meV": 58, "huang_rhys_factor": 19.2, "classical_barrier_to_nonradiative_capture_eV": 0.65, "emission_peak_if_radiative_eV": 1.7, "emission_width_at_300_K_eV": 0.66}}, "structure": {"cell": {"a": 8.831, "b": 10.027, "c": 9.405, "beta": 91.41}, "sites": [["Ba", "4e", 0.2491, 0.0855, 0.1097], ["Zn", "4e", 0.0804, 0.6857, 0.0568], ["Zn", "4e", 0.4291, 0.0758, 0.7194], ["As", "4e", 0.0598, 0.0861, 0.7431], ["As", "4e", 0.4476, 0.7007, 0.067], ["O", "4e", 0.0093, 0.0638, 0.3076], ["O", "4e", 0.06, 0.1958, 0.6081], ["O", "4e", 0.0547, 0.6308, 0.6226], ["O", "4e", 0.2364, 0.08, 0.8174], ["O", "4e", 0.282, 0.6424, 0.0018], ["O", "4e", 0.4195, 0.1942, 0.5594], ["O", "4e", 0.4383, 0.6381, 0.6206], ["O", "4e", 0.4903, 0.1032, 0.2959]], "relaxed_in": "r²SCAN", "starting_structure": "a measured one from the Crystallography Open Database"}, "ground_state": {"method": "r²SCAN", "program": "our DFT code", "energy_above_hull_meV_per_atom": 0, "magnetic_order": "none"}, "notes_on_the_results": {"notes": ["Charges from +1 to −1 were calculated, in a supercell of 104 atoms whose images lie 12.7 Å apart. There, at one mean-value k-point, away from Γ, VASP relaxed twelve defect structures with PBEsol, and then, with r²SCAN, the best at each charge that the defect held. A relaxation stops, often at its first step in the second functional, once it is predicted to gain under 4 meV more in the first or 8 meV in the second, and that gain is counted. One that runs out of steps may have up to 50 meV left. The size correction (after Kumagai and Oba) uses a static permittivity of 7.2 to 7.5 by axis. Of three sites it is on the one that is lowest at a charge of −1, by 0.05 and 0.26 eV in PBEsol. Its other charges were started only there, and on another site its levels may differ. Of the eight sites that O has, only three were calculated.", "Aligned by the mean electrostatic potential, HSE06's valence-band top lies 0.90 eV below r²SCAN's, and its conduction-band bottom 0.44 eV above r²SCAN's, whose gap is 3.86 eV with the supercell's settings. Unless it is said below, a deep level stays put while those edges move, so its depth changes by that edge's shift.", "At a charge of −1, it has 1 As at 1.70 Å and 1 Zn at 1.87 Å, where O had 1 As at 1.69 Å and 1 Zn at 1.96 Å. At a charge of 0, with one unpaired electron and 83% of the atoms' spin on one N, it has 1 As at 1.79 Å and 1 Zn at 1.93 Å, where O had 1 As at 1.69 Å and 1 Zn at 1.96 Å. At a charge of +1, with two unpaired electrons and 71% of the atoms' spin on one N, it has 1 As at 1.86 Å and 1 Zn at 2.01 Å, where O had 1 As at 1.69 Å and 1 Zn at 1.96 Å.", "At a charge of −1 the defect can capture a hole from the valence-band top, which frees 2.81 eV. The atoms then move, by 4.0 amu^½ Å in mass-weighted distance, and give 1.11 eV to phonons, so the emission peaks at 1.70 eV. Of that relaxation, 0.36 eV is the correction for the cell's size, mostly for the ions' polarisation beyond it. The motion and its forces are only those within the cell. By the forces that set off that motion, the phonons' mean energy is 58 meV, and so the Huang–Rhys factor is 19. That makes the band 0.60 eV wide at half its height in the cold, and 0.66 eV at 300 K. The two states' parabolas cross 0.65 eV up, which is the classical barrier to capture without light. Any error in HSE06's gap passes into these energies. Stiff modes rule the phonons' mean energy, so the Huang–Rhys factor is a lower bound. The hole is taken from its band's edge, though by this method it first traps itself in this crystal, by 0.83 eV, which would lower the zero-phonon line by as much. In our tests in GaN, this method's emission peaks were 0.15 to 0.9 eV too low."]}, "run_times": {"this_property": ["Our DFT code, r²SCAN single point (52 atoms, 16 k-points): 13 s on 16 vCPUs (AMD EPYC).", "Our DFT code, HSE06 single point (52 atoms, 8 k-points): 4.2 min on 32 vCPUs (AMD EPYC).", "Our DFT code, r²SCAN single point with band energies (52 atoms, 24 k-points, bands at 4 k-points): 19 s on 16 vCPUs (AMD EPYC).", "Our DFT code, r²SCAN DFPT Γ-point phonons, permittivity and Born charges with their ground state (52 atoms, 16 k-points, further k-points of its own for the field's response): 4.8 min on 16 vCPUs (AMD EPYC).", "pydefect, finite-size charge corrections, 12 runs: 2 to 3 s each on 4 vCPUs (AMD EPYC), summing to 25 s.", "Its runs, timed or not, include those on the perfect crystal, and any on an element, but not those behind its hull of competing phases."]}}